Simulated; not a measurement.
{"formula": "RbAg2SnCl8", "space_group": "P-1", "property": "relaxed structure and formation energy", "method": {"name": "r²SCAN+rVV10", "program": "dft"}, "notes": ["The values with spin–orbit coupling rest on a further run, with no atom moved. All the others leave it out.", "The hull is built from a list of measured and predicted phases of these elements, in the same method. Most of those were relaxed by a learned potential and then loosely by DFT, which in a few left the potential's cell as it was.", "In our tests the cohesive energies of 22 transition metals missed by 0.4 eV per atom on average, and a compound carries its elements' errors in proportion.", "The states at the Fermi level are averaged over about 0.1 eV.", "A label such as Cl1 counts that element's sites, in the structure's order.", "The formation energy is relative to bcc Rb, fcc Ag, grey Sn and Cl₂ molecules.", "Our list of phases has no other structure of this formula, so none was compared."], "caution": "Some of these results are doubtful; see the notes after them.", "values": {"formation_energy_eV_per_atom": -1.125, "energy_above_hull_meV_per_atom": 77, "cohesive_energy_eV_per_atom": 2.89, "band_gap_eV": 0.0, "states_at_fermi_level_per_eV_per_atom": 0.14, "unenhanced_sommerfeld_coefficient_mJ_per_K2_per_mol_of_atoms": 0.33, "density_g_per_cm3": 3.74, "volume_Å3_per_atom": 26.0, "magnetic_order": "none", "formation_energy_with_spin_orbit_eV_per_atom": -1.123, "band_gap_with_spin_orbit_eV": 0.0, "states_at_fermi_level_with_spin_orbit_per_eV_per_atom": 0.14, "dimensions_of_bonding": 3, "is_polar": false, "nearest_neighbours_Å": {"Ag–Cl": 2.42, "Sn–Cl": 2.42, "Rb–Cl": 3.21}, "neighbours": {"Rb": "12 Cl at 3.21 to 3.93 Å [distorted RbCl₁₂ icosahedron]", "Ag": "5 Cl (3 at 2.42 to 2.56 and 2 at 3.04 to 3.09 Å) [1 more Cl at 3.59 Å]", "Sn": "6 Cl (2 at 2.42 and 4 at 2.47 Å) [SnCl₆ octahedron]", "Cl1": "1 Sn at 2.42 Å, 1 Ag at 3.09 Å and 1 Rb at 3.21 Å", "Cl2": "2 Ag at 2.42 and 2.56 Å (94° apart) and 2 Rb at 3.50 and 3.64 Å", "Cl3": "1 Sn at 2.47 Å, 1 Ag at 2.50 Å (Sn–Cl–Ag 98°) and 1 Rb at 3.93 Å", "Cl4": "1 Sn at 2.47 Å, 1 Ag at 3.04 Å and 2 Rb at 3.33 and 3.75 Å"}, "shortest_distances_of_other_pairs_Å": {"Ag–Ag": 3.64, "Ag–Sn": 3.76}, "lowest_mixture_of_other_formulas": [{"formula": "Rb2SnCl6", "space_group": "Fm-3m", "share_of_atoms": 0.375, "formation_energy_eV_per_atom": -1.834, "structure_is_from": "the Materials Project"}, {"formula": "Ag3Cl5", "space_group": "C2/m", "share_of_atoms": 0.333, "formation_energy_eV_per_atom": -0.621, "structure_is_by_analogy": true}, {"formula": "Ag2SnCl6", "space_group": "Pnnm", "share_of_atoms": 0.188, "formation_energy_eV_per_atom": -0.984, "structure_is_from": "OQMD"}, {"formula": "SnCl4", "space_group": "P2_1/c", "share_of_atoms": 0.104, "formation_energy_eV_per_atom": -1.183, "structure_is_from": "the Materials Project"}], "energy_above_that_mixture_meV_per_atom": 77}, "structure": {"cell": {"a": 6.23, "b": 6.541, "c": 8.159, "alpha": 86.63, "beta": 70.79, "gamma": 94.03}, "sites": [["Rb", "1a", 0, 0, 0], ["Ag", "2i", 0.3525, 0.4166, 0.2288], ["Sn", "1f", 0.5, 0, 0.5], ["Cl", "2i", 0.1439, 0.7883, 0.6388], ["Cl", "2i", 0.2371, 0.5059, 0.9802], ["Cl", "2i", 0.2881, 0.3083, 0.542], ["Cl", "2i", 0.442, 0.966, 0.2178]], "relaxed_in": "r²SCAN+rVV10", "before_relaxation": {"source": "a calculated one from the Alexandria database", "space_group": "P-1", "cell": {"a": 6.617, "b": 7.043, "c": 8.846, "alpha": 80.15, "beta": 68.79, "gamma": 86.82}, "sites": [["Rb", "1a", 0, 0, 0], ["Ag", "2i", 0.3722, 0.3914, 0.1991], ["Sn", "1f", 0.5, 0, 0.5], ["Cl", "2i", 0.1478, 0.8456, 0.6408], ["Cl", "2i", 0.2361, 0.4925, 0.9785], ["Cl", "2i", 0.3188, 0.324, 0.4957], ["Cl", "2i", 0.4698, 0.9804, 0.2288]]}}, "notes_on_the_results": {"notes": ["DFT reaches this structure both by itself and after a learned potential has taken the relaxation's first steps. No distortion of lower symmetry was looked for, except any that an order of spins or orbitals brings, so the crystal may be unstable against one.", "Through its 5 Cl, Ag shares edges with 1 Ag and 1 Sn, and a corner with 1 Sn. Through its 6 Cl, Sn shares edges with 2 Ag, and corners with 2 Ag. That count leaves out Rb.", "No lower state came from starting with parallel or opposed spins.", "Its Fermi level lies about 0.4 eV below a gap of about 2.1 eV, with 1 hole between them for every 12 atoms.", "By the formula's charges, there are holes on its Ag or its anions, which r²SCAN+rVV10 may spread too far. So the real crystal may have moments or a gap, as most other salts with such holes do in our calculations."], "on_the_method": {"known_error": "On compounds with a large volume per atom in our tests, it missed measured formation enthalpies by 0.06 eV per atom and volumes by 1.7% on average. Its competing phases and elements may have used any of our builds. Put on one zero, their energies agreed within 0.13 meV per atom in nine of ten, but about one magnetic run in fifty ended in another state."}}, "run_times": {"relaxation_and_ground_state": ["The learned potential PET-MAD, first guess at the structure, which DFT may not use (12 atoms): 11 s on 4 vCPUs (AMD EPYC).", "r²SCAN+rVV10 single point, 45 runs: from 8 s (12 atoms, 96 k-points, light settings) to 2.2 min (12 atoms, 360 k-points, spin-polarised) on 16 vCPUs (Intel Xeon), summing to 19 min.", "r²SCAN+rVV10 relaxation, 8 runs (12 atoms): from 14 s (48 k-points, spin-polarised, 3 steps) to 60 s (120 k-points, spin-polarised, 8 steps) on 16 vCPUs (Intel Xeon), summing to 4.7 min.", "r²SCAN+rVV10 single point with band energies (12 atoms, 180 k-points, bands at 384 k-points): 22 s on 16 vCPUs (Intel Xeon).", "r²SCAN+rVV10 single point with density of states (12 atoms, 75 k-points, 600-point k-mesh for the density of states): 47 s on 16 vCPUs (Intel Xeon).", "r²SCAN+rVV10+SOC single point with density of states (12 atoms, 75 k-points, 600-point k-mesh for the density of states): 1.7 min on 16 vCPUs (Intel Xeon).", "Together these used 7.1 vCPU-hours."]}}